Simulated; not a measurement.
{"formula": "Mg2HfPd8", "space_group": "C2/m", "property": "optical response and colour of a metal", "method": {"name": "r²SCAN", "program": "dft", "known_error": "In our tests on 21 metals, its reflectance near 633 nm missed the measured one by 4 percentage points in the median, but by 19 to 28 in copper, TiN and AuAl₂, and in an earlier test by 38 in VN."}, "notes": ["The spectrum is that of independent particles, without local fields or spin–orbit coupling. The free electrons' damping isn't calculated, but taken as 0.1 eV. The transitions between bands are smeared by 0.1 eV, and their lifetimes, which would smooth peaks and dips, are left out.", "A reflectance is a flat surface's at normal incidence, and the colour is that of its mirror reflection in daylight. They and ε are means over polarisations. The film is free-standing and has that mean ε, and the sunlight is AM1.5G. The sphere is far smaller than the wavelength, and a value for a range is a mean over photon energy.", "The lowest plasmon is taken as the first energy at which ε₁ rises through zero with an ε₂ under 2, or under 5 if that zero is sharp. The strongest peak of energy loss can lie far higher. Over 8 eV ε₁ often grazes zero, so the plasmon can be many eV wide, and another zero could have counted. Its energy hasn't been tested against measurement."], "values": {"unscreened_plasma_energy_of_free_electrons_eV": 3.51, "least_unscreened_plasma_energy_over_polarisations_eV": 3.0, "polarisation_of_plasmon_and_onset": "in the direction in which the crystal conducts best", "lowest_plasmon_eV": 9.3, "interband_onset_eV": null, "reflectance_percent": {"450 nm": 56, "550 nm": 56, "633 nm": 57, "650 nm": 57}, "permittivity_at_633_nm": {"ε1": -2.0, "ε2": 22}, "interband_ε2": {"0.5 eV": 65, "0.75 eV": 43, "1 eV": 39, "1.25 eV": 34, "1.5 eV": 28, "2 eV": 22, "3 eV": 15, "5 eV": 6.2}, "plasmonic_quality_−ε1/ε2_at_633_nm": 0.09, "colour_CIELAB": {"L*": 80, "a*": 1, "b*": 0, "C*": 1}, "sunlight_absorbed_by_an_opaque_piece_percent": 40, "daylight_through_a_10_nm_film_percent": 21, "width_of_hyperbolic_range_eV": 0.0, "absorption_of_a_small_sphere_in_water_um2_per_um3": {"400 to 700 nm": 15, "700 to 1350 nm": 4.8}, "mean_interband_ε2_from_800_to_2500_nm": 39}, "structure": {"cell": {"a": 14.185, "b": 4.028, "c": 6.264, "beta": 106.47}, "sites": [["Mg", "4i", 0.2776, 0, 0.3473], ["Hf", "2a", 0, 0, 0], ["Pd", "4i", 0.0941, 0, 0.456], ["Pd", "4i", 0.1799, 0, 0.915], ["Pd", "4i", 0.3613, 0, 0.8162], ["Pd", "4i", 0.4583, 0, 0.274]], "relaxed_in": "r²SCAN", "starting_structure": "a calculated one from the Alexandria database"}, "ground_state": {"method": "r²SCAN", "program": "dft", "energy_above_hull_meV_per_atom": 55, "magnetic_order": "none"}, "notes_on_the_results": {"notes": ["The free electrons' plasma energy is 3.51 eV (3.9 perpendicular to the bc plane, 3.5 along c and 3.0 along b). The plasmon is given for light polarised in the direction in which the crystal conducts best. That polarisation's ε₁ first rises through zero at 0.88 eV, but with an ε₂ of 35 that is too damped to count as a plasmon. The lowest zero that is sharp, or has little loss, is the plasmon at 9.30 eV.", "For light polarised in the direction in which the crystal conducts best, the ε₂ of the transitions between bands is already over 1 at 0.3 eV, the lowest energy that is looked at, so no onset is given. A clear window, in which it stays under 1 just above the plasmon, is looked for only where the plasmon lies under 5 eV.", "At 633 nm, depending on the polarisation, the reflectance runs from 55 to 59%, a contrast of 5 points by the unrounded values.", "The absorption of a small sphere of it in water has no strong, clear peak between 0.5 and 5 eV, but rises to 84 μm² per μm³ by 5 eV. The sphere's plasmon needs ε₁ near −3.5 and a small ε₂.", "From 0.69 eV to 1.37 eV, ε₁ is negative for one polarisation and positive for another, and that is the widest of several such stretches. But to count as hyperbolic it has to be larger in size than ε₂ in both, and no such range is 0.05 eV wide. Within that stretch it comes nearest at 1.12 eV, where ε is −8.7 + 37i at 22° from c and 2.6 + 34i at 39° from a."]}, "run_times": {"this_property": ["r²SCAN single point with independent-particle optics (11 atoms, 392 k-points, 196-point k-mesh for the optics, 194 bands, k·p interpolation between the k-points): 40 s on 16 vCPUs (AMD EPYC)."]}}